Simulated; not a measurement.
{"formula": "Sr4MnTaO8", "space_group": "Cmmm", "property": "refractive index and optical absorption", "method": {"name": "r²SCAN+U by independent particles, moved to HSE06's gap, without excitons, local fields, phonons or spin–orbit coupling", "program": "dft", "known_error": "We have no test on magnets, and in our tests on 54 other crystals with direct gaps over 1.2 eV, it missed the refractive index measured below the gap by 3% on average."}, "notes": ["The onsets share the error of HSE06's gap. In our tests on 44 magnetic insulators of 3d metals, HSE06 missed the measured gap, mostly an edge of absorption, by 0.7 eV on average, and was usually too wide.", "The remaining notes are on the crystal's structure and ground state.", "In our tests on oxides, the gap in r²SCAN with a U missed measured ones by 0.5 eV on average, and was about as often too wide as too narrow.", "r²SCAN+U can choose the wrong magnetic order, or give one to a crystal that really has none."], "caution": "Some of these results are doubtful; see the notes after them.", "structure": {"cell": {"a": 5.663, "b": 12.419, "c": 5.65}, "sites": [["Sr", "4i", 0, 0.3537, 0], ["Sr", "4j", 0, 0.1425, 0.5], ["Mn", "2a", 0, 0, 0], ["Ta", "2c", 0.5, 0, 0.5], ["O", "4i", 0, 0.1566, 0], ["O", "4j", 0, 0.3376, 0.5], ["O", "8o", 0.2557, 0, 0.2554]], "relaxed_in": "r²SCAN+U (U = 1.7 eV on Mn)", "starting_structure": "a guess, made by putting other elements into another crystal's structure, and relaxing or resizing it with learned potentials"}, "values": {"refractive_index_at_long_wavelengths": 1.96, "electronic_permittivity": 3.83, "refractive_index_at_589_nm": 2.01, "refractive_index_at_589_nm_by_polarisation": {"along a": 2.0, "along b": 2.03, "along c": 2.0}, "birefringence_at_long_wavelengths": 0.046, "birefringence_at_589_nm": 0.034, "abbe_number": null, "onset_of_direct_absorption_at_1_per_μm_eV": 3.0, "onset_above_band_gap_eV": 0.47, "onset_of_direct_absorption_at_10_per_μm_eV": 4.98, "direct_absorption_at_589_nm_per_μm": 0, "efficiency_of_an_ideal_solar_cell_0.5_μm_thick_by_direct_absorption_percent": 3.7}, "ground_state": {"method": "r²SCAN+U", "program": "dft", "energy_above_hull_meV_per_atom": 0, "magnetic_order": "antiferromagnetic"}, "notes_on_the_results": {"notes": ["Every transition is moved up by 1.53 eV, which makes the least direct gap 2.94 eV, as in HSE06. The band gap in HSE06 is 2.53 eV, and without phonons nothing is absorbed between the two.", "The transition across r²SCAN+U's least direct gap is forbidden or nearly so: its Kane energy 2|p|²/m is under 0.01 eV. No transition at that point up to 3.0 eV higher has a mean Kane energy of 1 eV.", "Some polarisation reaches 1 per μm at 2.99 eV, but from 3.83 to 4.56 eV none does, and only at 4.75 eV do they all. By axis, it is first reached at 2.99 eV along a, 4.72 eV along b and 2.99 eV along c. In between, the strongest absorption falls back to 0.00 per μm, at 3.98 eV.", "Up to 10 eV, the mean ε₂, smoothed, has peaks of 0.91 at 3.4 eV, 1.5 at 5.2 eV and 4.7 at 7.3 eV.", "The mean index rises by 0.0507 from 656 to 486 nm, for an Abbe number of 19.9, which doesn't count, since with phonons the crystal would absorb some of that light across its indirect gap.", "Sunlight (AM1.5G) offers 5.9 mA/cm² above the band gap of 2.53 eV, of which a film 500 nm thick on a mirror, with no reflection at its front, absorbs 1.8 by direct transitions. With only the radiative loss of a perfect absorber with that gap, a film's efficiency would be 3.7%. With so indirect a gap a real film also absorbs with a phonon's help, as silicon does, and could be far more efficient. That is as uncertain as the absorption near the edge.", "The shift exceeds the gap that it corrects, so the strength of the absorption near the edge is uncertain. Where that absorption is strong, the index is uncertain too, even at long wavelengths. In a magnet one shift for all transitions is crude, and those within an ion's own shell, which colour many such crystals, are missing.", "A weaker band lies below the main absorption, and the onset at 1 per μm may be either's."]}, "run_times": {"this_property": ["HSE06 single point with band energies (28 atoms, 18 k-points, bands at 5 k-points, spin-polarised): 71 s on 16 vCPUs (AMD EPYC).", "r²SCAN+U single point with independent-particle optics, 2 runs (28 atoms, 128 k-points, spin-polarised): 99 s (1 k-point for the optics, 96 empty bands) and 42 min (145 empty bands) on 16 vCPUs (AMD EPYC).", "Together these used 12 vCPU-hours."]}}